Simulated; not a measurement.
{"step": "H2O* + F* → HF* + OH*", "face": "W(110)", "about": "Part of a network of reactions for the thermal atomic layer deposition of W on itself. The slab was cut from the crystal at rev-vdW-DF2's lattice (a = 3.172 Å), and is 6.7 Å thick, with its lowest 50% of atoms held. In rev-vdW-DF2's tests of this slab with Cl, CO and an adatom, a finer k-mesh than the energies' moved an energy of adsorption by up to 0.04 eV (2.1%), a wider cell (where the site was the same) by 0.010 eV (0.5%), and more held layers by 0.02 eV (0.8%), where the percentages are of those energies' mean size.", "method": "Plane-wave PAW DFT in our DFT code. rev-vdW-DF2 made the structures and vibrations, from starts that learned potentials proposed, and r²SCAN+rVV10, optB88-vdW and RPBE are single points on those structures. optB88-vdW is close kin to rev-vdW-DF2, so their agreement shows little, and RPBE has no dispersion, so it binds large fragments too weakly. A star marks what is adsorbed. Each fragment is alone in its cell on a clean face, where a film that grows is crowded and rough. Energies are electronic, with no zero-point energy unless they say so. The slab is W64, with its lowest 32 atoms held, in a cell of 1.14 nm² by 22.5 Å, with a dipole correction. Its k-mesh is 3×3 for structures and 3×3 for energies, which are extrapolated from a Gaussian smearing of 0.2 eV. Each energy had a search for lower electronic states. rev-vdW-DF2's also tested for a magnet, and the other methods have spin only where it found one. Wavenumbers are with the slab held still, so by the reduced mass the stretch of a bond to one of its atoms is too low, by up to about half where that atom is much the lighter. Reactants and products are each at their lowest found, and apart, from runs that aren't among those timed here. Atoms count as bonded within 1.22 times the sum of their covalent radii plus 0.1 Å, and hollows of different stacking aren't told apart.", "search": "The learned potential PET-MAD began 18 scans and 40 guesses with the bonds half made, and refined the lowest, which it also tried at 24 other places. Another learned potential climbed from 32 copies of the lowest tops. DFT tried 2 of the lowest paths, and a lower one may exist. Moves between sites and conformers are taken to be faster than the step. One calculator jumped between all these structures, which is the likely cause of any warning on its trajectory's energy.", "known_errors": ["Against 15 barriers of small molecules on Ru, Rh, Ir and NiAl, derived from measurements (three are those of functionals that match molecular beams, one of them RPBE), the mean absolute error was 0.41 eV (46% of the mean size) in rev-vdW-DF2, 0.50 (55%) in r²SCAN+rVV10, 0.35 (39%) in optB88-vdW and 0.16 (18%) in RPBE. On average rev-vdW-DF2 put the 7 from the gas 0.56 eV (77%) too low, the 5 splittings on the surface 0.29 eV (31%) too low and the 3 recombinations 0.28 eV (22%) too high. In rev-vdW-DF2, 29 differences between them of over 0.2 eV (0.87 on average) were 58% off, and 86% had the right sign. So rev-vdW-DF2 missed our pass mark (0.2 eV and 25%, with differences under 50% off and 85% right in sign). RPBE met it. Trends between faces are barely tested. No measured case had a halogen, a precursor or a large ligand, or was on Mo or a silicide.", "A random 162 steps were searched again on PET-MAD alone, about three times as hard and from another seed. In rev-vdW-DF2 its top was over 0.1 eV lower (about 14% of a typical barrier) in 24, and that much higher in 11. Only 10 of the lower ones were converged saddles that lead to the products, and those were at most 0.5 eV lower.", "As a test of the program alone, VASP made r²SCAN+rVV10 single points on the same structures for 1099 steps of smaller fragments without spin. Its barriers differed from our DFT code's by a mean 0.004 eV (0.6% of their mean size), and by at most 0.03."], "outcome": "The top is a saddle that was converged on DFT's forces, with a negative curvature along its mode. DFT relaxations from its two sides gave the structures before and after it. Those could stop at 0.05 eV/Å, so either may be a shelf and no true minimum.", "top_above_the_reactants_eV": {"rev-vdW-DF2": 0.47, "r²SCAN+rVV10": 0.46, "optB88-vdW": 0.49, "RPBE": 0.54, "range": "0.08 eV, 16% of their mean size (0.03 eV without RPBE)"}, "reaction_energy_eV": {"rev-vdW-DF2": 0.3, "r²SCAN+rVV10": 0.29, "optB88-vdW": 0.34, "RPBE": 0.37, "range": "0.08 eV, 25% of their mean size (0.05 eV without RPBE)", "signs": "agree"}, "rates": {"about": "By transition-state theory, at kT/h over the highest in free energy of the top and the two sides, with no tunnelling, diffusion or count of equivalent paths. Where two fragments meet, a constant is per site, and is to be multiplied by both coverages. The adsorbate's atoms vibrate harmonically on a rigid slab, with imaginary modes and those under 50 cm⁻¹ raised to that, which understates the entropy of what is loosely bound.", "°C": [200, 300, 400], "forward": {"rev-vdW-DF2_zero_point_change_to_the_top_eV": -0.06, "rev-vdW-DF2_prefactor_over_the_top_at_300_°C_per_s": "3.2e+12", "log10_rate_constant_per_s": {"rev-vdW-DF2": [8.2, 9.0, 9.5], "r²SCAN+rVV10": [8.3, 9.0, 9.6], "optB88-vdW": [7.9, 8.7, 9.3], "RPBE": [7.4, 8.3, 8.9], "range": [0.9, 0.7, 0.7], "range_without_RPBE": [0.4, 0.3, 0.3]}}, "backward": {"rev-vdW-DF2_zero_point_change_to_the_top_eV": 0.01, "rev-vdW-DF2_prefactor_over_the_top_at_300_°C_per_s": "3.1e+12", "log10_rate_constant_per_s": {"rev-vdW-DF2": [10.6, 10.9, 11.2], "r²SCAN+rVV10": [10.6, 10.9, 11.2], "optB88-vdW": [10.8, 11.1, 11.3], "RPBE": [10.5, 10.9, 11.1], "range": [0.3, 0.2, 0.2], "range_without_RPBE": [0.2, 0.2, 0.1]}}}, "in_rev-vdW-DF2": {"apart": {"H2O*": "O to 1 W", "F*": "F to 2 W", "HF*": "F to 1 W", "OH*": "O to 3 W"}, "along_the_path": {"before": {"eV_against_the_top_on_the_structures_mesh": -0.75, "parting_O1–H2_Å": 1.01, "forming_H2–F4_Å": 1.59, "bonded": "O to 1 W; F to 1 W"}, "top": {"eV_against_the_top_on_the_structures_mesh": 0.0, "parting_O1–H2_Å": 2.06, "forming_H2–F4_Å": 0.96, "bonded": "O to 3 W; F to 1 W"}, "after": {"eV_against_the_top_on_the_structures_mesh": -0.25, "parting_O1–H2_Å": 3.06, "forming_H2–F4_Å": 0.99, "bonded": "O to 3 W; F to 1 W"}}, "at_the_top": {"bonds_to_the_slab_Å": {"O1–W(s)": [2.18, 2.28, 2.4], "F4–W(s)": [2.46]}, "own_bonds_Å": {"O1–H3": 0.98, "H2–F4": 0.96}, "bader_charge_e": -0.72, "bader_charges_e": {"O1": -1.24, "H2": 0.69, "H3": 0.57, "F4": -0.74}, "work_function_eV": {"clean": 5.02, "with_it": 4.57}, "d_band_centre_of_the_bonded_atoms_when_clean_eV": 0.0, "largest_move_of_a_slab_atom_Å": 0.09, "wavenumbers_cm-1": "363i 104 118 134 150 245 401 518 583 676 3477 3534", "structure_Å": "O1 0.00 0.00 1.53; H2 -1.76 0.67 2.36; H3 0.41 -0.13 2.41; F4 -2.26 1.47 2.48; W(s) -1.59 -0.95 0.01; W(s) 1.23 -0.96 0.01; W(s) 0.28 1.69 0.02; W(s) -2.54 1.71 0.05"}}, "notes_on_the_results": {"doubts": ["The minimum just before the top, with the reactants side by side, lies 0.28 eV below them apart, so the barrier from there is that much higher."]}, "run_times": ["a search for a fragment's poses with the learned potential PET-MAD (67 atoms): 95 s on 16 vCPUs (AMD EPYC).", "a search for a step's saddles with the learned potential PET-MAD (68 atoms): 1,044 s on 16 vCPUs (AMD EPYC).", "rev-vdW-DF2 search for a saddle and its ends in our DFT code, with the learned potential PET-MAD choosing the steps, 2 runs (68 atoms): 768 to 4,340 s each on 16 vCPUs (AMD EPYC, Intel Xeon).", "rev-vdW-DF2 relaxation of a slab in our DFT code (64 atoms): 78 s on 16 vCPUs (Intel Xeon).", "rev-vdW-DF2 single point on a slab in our DFT code, with a search for lower electronic states, 3 runs (64 to 68 atoms): 35 to 672 s each on 16 vCPUs (AMD EPYC, Intel Xeon).", "r²SCAN+rVV10 single point on a slab in our DFT code, with a search for lower electronic states, 2 runs (64 to 68 atoms): 158 to 196 s each on 16 vCPUs (AMD EPYC, Intel Xeon).", "optB88-vdW single point on a slab in our DFT code, with a search for lower electronic states, 2 runs (64 to 68 atoms): 75 to 106 s each on 16 vCPUs (AMD EPYC, Intel Xeon).", "RPBE single point on a slab in our DFT code, with a search for lower electronic states, 2 runs (64 to 68 atoms): 36 to 39 s each on 16 vCPUs (AMD EPYC).", "searches for saddles and their ends with a learned potential, and not DFT (68 atoms): 28 s on one shared H100.", "rev-vdW-DF2 force constants of an adsorbate by finite differences in our DFT code (68 atoms): 821 s on 16 vCPUs (Intel Xeon)."]}